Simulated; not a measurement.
{"series": "Ions by the loss of X from Ge(NH2)3X, in the gas", "what_changes": "the ligand X", "about": "These values are gathered from the members' own records, and the series may have further members that aren't given here. A pair of members is compared in the methods that have both. The methods disagree on it if two put it in opposite orders, each by more than any stated margin, and it's otherwise too close to tell if one is within that margin. Signs are counted likewise. A percentage is null where the mean size is within the margin. Agreement between methods doesn't show that they're right.", "quantities": [{"quantity": "the threshold at 0 K of dissociative attachment, with the electron on what is lost, in eV", "methods_and_checks": ["A threshold is the least energy that an electron has to bring for the parts at rest, with no barrier or resonance calculated, and a negative one means that the step gives out energy. Single points in PySCF, in a triple-zeta basis with diffuse functions (quadruple zeta for CCSD(T)), on ωB97X-D3(BJ) structures, with a shared spin–orbit shift and, unless the value is vertical, zero-point energy. A member may never have been made. Each ion has the lowest form that any start reached. Other isomers weren't searched for, and may lie lower. Thresholds of attachment aren't checked against measurements."], "members": [{"member": "e⁻ + GeH(NH2)3 → Ge(NH2)3 + H⁻ (X = H)", "ωB97M-V": 2.65, "PBE0-D3(BJ)": 2.69, "r²SCAN-D4": 2.56, "B2GP-PLYP-D3(BJ)": 2.87, "CCSD(T)": 2.79}, {"member": "e⁻ + GeMe(NH2)3 → Ge(NH2)3 + CH3⁻ (X = Me)", "ωB97M-V": 3.28, "PBE0-D3(BJ)": 3.28, "r²SCAN-D4": 3.11, "B2GP-PLYP-D3(BJ)": 3.34, "CCSD(T)": 3.35}, {"member": "e⁻ + GeF(NH2)3 → Ge(NH2)3 + F⁻ (X = F)", "ωB97M-V": 2.27, "PBE0-D3(BJ)": 2.21, "r²SCAN-D4": 2.17, "B2GP-PLYP-D3(BJ)": 2.26, "CCSD(T)": 2.37}, {"member": "e⁻ + GeCl(NH2)3 → Ge(NH2)3 + Cl⁻ (X = Cl)", "ωB97M-V": 0.69, "PBE0-D3(BJ)": 0.68, "r²SCAN-D4": 0.57, "B2GP-PLYP-D3(BJ)": 0.73, "CCSD(T)": 0.77}, {"member": "e⁻ + Ge(NH2)4 → Ge(NH2)3 + NH2⁻ (X = NH2, amido)", "ωB97M-V": 3.09, "PBE0-D3(BJ)": 3.07, "r²SCAN-D4": 2.92, "B2GP-PLYP-D3(BJ)": 3.12, "CCSD(T)": 3.14}], "agreement": {"margin": 0.05, "all methods": {"on_each_member's_sign": {"agree": 5, "disagree": 0}, "on_each_pair's_order": {"agree": 10, "disagree": 0}}, "PBE0-D3(BJ) against ωB97M-V": {"on_each_member's_sign": {"agree": 5, "disagree": 0}, "on_each_pair's_order": {"agree": 10, "disagree": 0}, "mean_difference": -0.01, "mean_absolute_difference_as_percent_of_the_mean_size": 1.1, "mean_absolute_difference_in_changes_between_members_as_percent_of_their_mean_size": 3.7}, "r²SCAN-D4 against ωB97M-V": {"on_each_member's_sign": {"agree": 5, "disagree": 0}, "on_each_pair's_order": {"agree": 10, "disagree": 0}, "mean_difference": -0.13, "mean_absolute_difference_as_percent_of_the_mean_size": 5.4, "mean_absolute_difference_in_changes_between_members_as_percent_of_their_mean_size": 3.8}, "B2GP-PLYP-D3(BJ) against ωB97M-V": {"on_each_member's_sign": {"agree": 5, "disagree": 0}, "on_each_pair's_order": {"agree": 10, "disagree": 0}, "mean_difference": 0.068, "mean_absolute_difference_as_percent_of_the_mean_size": 3.0, "mean_absolute_difference_in_changes_between_members_as_percent_of_their_mean_size": 8.2}, "CCSD(T) against ωB97M-V": {"on_each_member's_sign": {"agree": 5, "disagree": 0}, "on_each_pair's_order": {"agree": 10, "disagree": 0}, "mean_difference": 0.088, "mean_absolute_difference_as_percent_of_the_mean_size": 3.7, "mean_absolute_difference_in_changes_between_members_as_percent_of_their_mean_size": 3.5}}}, {"quantity": "the threshold at 0 K of dissociative ionisation, in eV", "methods_and_checks": ["A threshold is the least energy that an electron has to bring for the parts at rest, with no barrier or resonance calculated, and a negative one means that the step gives out energy. Single points in PySCF, in a triple-zeta basis with diffuse functions (quadruple zeta for CCSD(T)), on ωB97X-D3(BJ) structures, with a shared spin–orbit shift and, unless the value is vertical, zero-point energy. A member may never have been made. Each ion has the lowest form that any start reached. Other isomers weren't searched for, and may lie lower. The check that follows covers only the members that are marked as within it. On 16 measured thresholds of dissociative ionisation (of halomethanes, three hydrides and three carbonyls), ωB97M-V is off by a mean of 0.25 eV (2.1%), which passes the limit of 3% that was set beforehand, as do its trends."], "members": [{"member": "e⁻ + GeH(NH2)3 → Ge(NH2)3⁺ + H + 2 e⁻ (X = H)", "ωB97M-V": 9.44, "PBE0-D3(BJ)": 9.35, "r²SCAN-D4": 9.44, "B2GP-PLYP-D3(BJ)": 9.39, "CCSD(T)": 9.53}, {"member": "e⁻ + GeMe(NH2)3 → Ge(NH2)3⁺ + CH3 + 2 e⁻ (X = Me)", "ωB97M-V": 9.36, "PBE0-D3(BJ)": 9.28, "r²SCAN-D4": 9.19, "B2GP-PLYP-D3(BJ)": 9.3, "CCSD(T)": 9.41}, {"member": "e⁻ + GeF(NH2)3 → Ge(NH2)3⁺ + F + 2 e⁻ (X = F)", "ωB97M-V": 11.63, "PBE0-D3(BJ)": 11.5, "r²SCAN-D4": 11.66, "B2GP-PLYP-D3(BJ)": 11.62, "CCSD(T)": 11.73}, {"member": "e⁻ + GeCl(NH2)3 → Ge(NH2)3⁺ + Cl + 2 e⁻ (X = Cl)", "ωB97M-V": 10.3, "PBE0-D3(BJ)": 10.28, "r²SCAN-D4": 10.35, "B2GP-PLYP-D3(BJ)": 10.25, "CCSD(T)": 10.31}, {"member": "e⁻ + Ge(NH2)4 → Ge(NH2)3⁺ + NH2 + 2 e⁻ (X = NH2, amido)", "ωB97M-V": 9.79, "PBE0-D3(BJ)": 9.69, "r²SCAN-D4": 9.66, "B2GP-PLYP-D3(BJ)": 9.77, "CCSD(T)": 9.88}], "agreement": {"margin": 0.05, "all methods": {"on_each_member's_sign": {"agree": 5, "disagree": 0}, "on_each_pair's_order": {"agree": 10, "disagree": 0}}, "PBE0-D3(BJ) against ωB97M-V": {"on_each_member's_sign": {"agree": 5, "disagree": 0}, "on_each_pair's_order": {"agree": 10, "disagree": 0}, "mean_difference": -0.084, "mean_absolute_difference_as_percent_of_the_mean_size": 0.8, "mean_absolute_difference_in_changes_between_members_as_percent_of_their_mean_size": 4.4}, "r²SCAN-D4 against ωB97M-V": {"on_each_member's_sign": {"agree": 5, "disagree": 0}, "on_each_pair's_order": {"agree": 10, "disagree": 0}, "mean_difference": -0.044, "mean_absolute_difference_as_percent_of_the_mean_size": 0.8, "mean_absolute_difference_in_changes_between_members_as_percent_of_their_mean_size": 11.1}, "B2GP-PLYP-D3(BJ) against ωB97M-V": {"on_each_member's_sign": {"agree": 5, "disagree": 0}, "on_each_pair's_order": {"agree": 10, "disagree": 0}, "mean_difference": -0.038, "mean_absolute_difference_as_percent_of_the_mean_size": 0.4, "mean_absolute_difference_in_changes_between_members_as_percent_of_their_mean_size": 2.4}, "CCSD(T) against ωB97M-V": {"on_each_member's_sign": {"agree": 5, "disagree": 0}, "on_each_pair's_order": {"agree": 10, "disagree": 0}, "mean_difference": 0.068, "mean_absolute_difference_as_percent_of_the_mean_size": 0.7, "mean_absolute_difference_in_changes_between_members_as_percent_of_their_mean_size": 4.1}}}, {"quantity": "the threshold at 0 K of dissociative attachment, with the electron on what remains, in eV", "methods_and_checks": ["A threshold is the least energy that an electron has to bring for the parts at rest, with no barrier or resonance calculated, and a negative one means that the step gives out energy. Single points in PySCF, in a triple-zeta basis with diffuse functions (quadruple zeta for CCSD(T)), on ωB97X-D3(BJ) structures, with a shared spin–orbit shift and, unless the value is vertical, zero-point energy. A member may never have been made. Each ion has the lowest form that any start reached. Other isomers weren't searched for, and may lie lower. Thresholds of attachment aren't checked against measurements."], "members": [{"member": "e⁻ + GeH(NH2)3 → Ge(NH2)3⁻ + H (X = H)", "ωB97M-V": 1.88, "PBE0-D3(BJ)": 1.89, "r²SCAN-D4": 1.87, "B2GP-PLYP-D3(BJ)": 1.91, "CCSD(T)": 1.95}, {"member": "e⁻ + GeMe(NH2)3 → Ge(NH2)3⁻ + CH3 (X = Me)", "ωB97M-V": 1.79, "PBE0-D3(BJ)": 1.83, "r²SCAN-D4": 1.62, "B2GP-PLYP-D3(BJ)": 1.83, "CCSD(T)": 1.84}, {"member": "e⁻ + GeF(NH2)3 → Ge(NH2)3⁻ + F (X = F)", "ωB97M-V": 4.07, "PBE0-D3(BJ)": 4.05, "r²SCAN-D4": 4.1, "B2GP-PLYP-D3(BJ)": 4.14, "CCSD(T)": 4.15}, {"member": "e⁻ + GeCl(NH2)3 → Ge(NH2)3⁻ + Cl (X = Cl)", "ωB97M-V": 2.74, "PBE0-D3(BJ)": 2.82, "r²SCAN-D4": 2.78, "B2GP-PLYP-D3(BJ)": 2.77, "CCSD(T)": 2.73}, {"member": "e⁻ + Ge(NH2)4 → Ge(NH2)3⁻ + NH2 (X = NH2, amido)", "ωB97M-V": 2.23, "PBE0-D3(BJ)": 2.23, "r²SCAN-D4": 2.1, "B2GP-PLYP-D3(BJ)": 2.3, "CCSD(T)": 2.3}], "agreement": {"margin": 0.05, "all methods": {"on_each_member's_sign": {"agree": 5, "disagree": 0}, "on_each_pair's_order": {"agree": 10, "disagree": 0}}, "PBE0-D3(BJ) against ωB97M-V": {"on_each_member's_sign": {"agree": 5, "disagree": 0}, "on_each_pair's_order": {"agree": 10, "disagree": 0}, "mean_difference": 0.022, "mean_absolute_difference_as_percent_of_the_mean_size": 1.2, "mean_absolute_difference_in_changes_between_members_as_percent_of_their_mean_size": 4.4}, "r²SCAN-D4 against ωB97M-V": {"on_each_member's_sign": {"agree": 5, "disagree": 0}, "on_each_pair's_order": {"agree": 10, "disagree": 0}, "mean_difference": -0.048, "mean_absolute_difference_as_percent_of_the_mean_size": 3.0, "mean_absolute_difference_in_changes_between_members_as_percent_of_their_mean_size": 10.7}, "B2GP-PLYP-D3(BJ) against ωB97M-V": {"on_each_member's_sign": {"agree": 5, "disagree": 0}, "on_each_pair's_order": {"agree": 10, "disagree": 0}, "mean_difference": 0.048, "mean_absolute_difference_as_percent_of_the_mean_size": 1.9, "mean_absolute_difference_in_changes_between_members_as_percent_of_their_mean_size": 2.2}, "CCSD(T) against ωB97M-V": {"on_each_member's_sign": {"agree": 5, "disagree": 0}, "on_each_pair's_order": {"agree": 10, "disagree": 0}, "mean_difference": 0.052, "mean_absolute_difference_as_percent_of_the_mean_size": 2.2, "mean_absolute_difference_in_changes_between_members_as_percent_of_their_mean_size": 3.7}}}]}